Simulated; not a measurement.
{"formula": "Eu2GdSbO6", "space_group": "I4/m", "property": "refractive index and optical absorption", "method": {"name": "r²SCAN by independent particles, moved to HSE06's gap, without excitons, local fields, phonons or spin–orbit coupling", "program": "dft", "known_error": "In our test on PbTe, whose gap spin–orbit coupling nearly closes, this method falsely made it a solar cell of 28% efficiency."}, "notes": ["Spin–orbit coupling, which is left out, may change the gap and this spectrum.", "The onsets share the error of HSE06's gap. In our tests on three rock-salt chalcogenides of divalent europium, HSE06's gap was 1 to 1.5 eV narrower than the measured one, and we have no test on its other compounds.", "The remaining notes are on the crystal's structure and ground state.", "r²SCAN can make the volume of a compound of divalent Eu 5% too small.", "r²SCAN puts europium's filled 4f states too high, so the real gap may be much wider than r²SCAN's.", "The ground state's two gaps alone don't show whether spin–orbit coupling has inverted the bands.", "With spin–orbit coupling a gap in r²SCAN is usually too narrow, unless the bands are inverted, so it needn't be nearer the real one than the gap without.", "r²SCAN can choose the wrong magnetic order, or give one to a crystal that really has none."], "caution": "Some of these results are doubtful; see the notes after them.", "values": {"refractive_index_at_long_wavelengths": 2.01, "electronic_permittivity": 4.04, "refractive_index_at_589_nm": 2.09, "refractive_index_at_589_nm_by_polarisation": {"across c": 2.07, "along c": 2.11}, "birefringence_at_long_wavelengths": 0.036, "birefringence_at_589_nm": 0.039, "abbe_number": null, "onset_of_direct_absorption_at_1_per_μm_eV": 2.74, "onset_above_band_gap_eV": 0.32, "onset_of_direct_absorption_at_10_per_μm_eV": 3.93, "direct_absorption_at_589_nm_per_μm": 0, "efficiency_of_an_ideal_solar_cell_0.5_μm_thick_by_direct_absorption_percent": 8.1}, "structure": {"cell": {"a": 5.822, "c": 8.432}, "sites": [["Eu", "4d", 0, 0.5, 0.25], ["Gd", "2a", 0, 0, 0], ["Sb", "2b", 0, 0, 0.5], ["O", "4e", 0, 0, 0.2649], ["O", "8h", 0.202, 0.3335, 0]], "relaxed_in": "r²SCAN", "starting_structure": "a calculated one from the Open Quantum Materials Database"}, "ground_state": {"method": "r²SCAN", "program": "dft", "energy_above_hull_meV_per_atom": 104, "magnetic_order": "ferromagnetic"}, "notes_on_the_results": {"notes": ["Spin–orbit coupling takes much of r²SCAN's gap, so this spectrum, which lacks it, may be far from the real one.", "Every transition is moved up by 1.94 eV, which makes the least direct gap 2.42 eV, as in HSE06. That is also its band gap.", "The transition across r²SCAN's least direct gap, at Γ, is weak: its Kane energy 2|p|²/m is 0.01 eV, as a mean over polarisations (0.02 across c and 0.00 along c). That is summed over the 4 transitions within about 0.03 eV of the lowest. No transition at that point up to 3.0 eV higher has a mean Kane energy of 1 eV.", "Direct absorption that is under 1 per μm, but can still matter in a thick piece, begins at the least direct gap of 2.42 eV.", "The polarisations' onsets lie close together: their spread, from where one reaches 1 per μm to where all do, is 0.04 eV.", "Up to 9 eV, the mean ε₂, smoothed by 0.1 eV, has a peak of 1.9 at 4.4 eV.", "The mean index rises by 0.0880 from 656 to 486 nm, for an Abbe number of 12.3, which doesn't count, since the crystal absorbs at or near those wavelengths.", "Sunlight (AM1.5G) offers 7.3 mA/cm² above the band gap of 2.42 eV, of which a film 500 nm thick on a mirror, with no reflection at its front, absorbs 4.2. With only the radiative loss of a perfect absorber with that gap, a film's efficiency would be 8.1%. That is as uncertain as the absorption near the edge.", "The shift exceeds the gap that it corrects, so the strength of the absorption near the edge is uncertain. Where that absorption is strong, the index is uncertain too, even at long wavelengths. In a magnet one shift for all transitions is crude, and those within an ion's own shell, which colour many such crystals, are missing. If p, d or f levels of Sb form a band edge, spin–orbit coupling mixes them, which can brighten a weak or forbidden transition, though not one that parity forbids. r²SCAN misplaces the f levels of Eu and Gd, so the transitions from or to them are unreliable.", "The remaining notes are on the crystal's structure and ground state.", "Going by its formulas, the lowest mixture of competing phases holds more trivalent Eu than the crystal does. r²SCAN binds that ion too weakly, and so puts the crystal too low against that mixture."]}, "run_times": {"this_property": ["HSE06 single point (10 atoms, 4×4×4 k-mesh, spin-polarised): 25 s on 16 vCPUs (Intel Xeon).", "r²SCAN single point with independent-particle optics (10 atoms, 300 k-points, 150-point k-mesh for the optics, 129 bands, k·p interpolation between the k-points, spin-polarised): 84 s on 4 vCPUs (Intel Xeon).", "r²SCAN single point with independent-particle optics (10 atoms, 300 k-points, 1 k-point for the optics, 49 empty bands, spin-polarised): 91 s on 4 vCPUs (Intel Xeon).", "Together these used 18 vCPU-minutes."]}}